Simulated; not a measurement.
{"formula": "Ag3Bi3GeS8", "space_group": "R-3m", "property": "lattice thermal conductivity", "of": {"temperature_K": 600}, "method": {"name": "the phonons' Boltzmann equation with three-phonon, four-phonon and isotope scattering, and wave-like tunnelling between branches, on forces from r²SCAN", "program": "The DFT code, phono3py 4.13 and FourPhonon 1.3, with our own scripts for the force constants", "known_error": "In our tests near 300 K, some in PBEsol, crystals that were too anharmonic for this method or had imaginary modes came out at 0.3 to 4 times the measured value."}, "notes": ["The crystal is taken as perfectly ordered, and any mixing of its elements on one kind of site, as in a solid solution, would usually lower the conductivity, and greatly if their masses differ widely.", "An element's sites are numbered in the order in which the structure lists them.", "Wavevectors q are in the reciprocal axes of the conventional cell.", "The vibrations are calculated without spin–orbit coupling, which can shift them with such heavy atoms.", "The remaining notes are on the crystal's structure and ground state.", "r²SCAN puts Cu's and Ag's filled d levels too high, so such a compound's gap is typically 0.6 to 1.1 eV too narrow, and can close."], "caution": "Some of these results are doubtful; see the notes after them.", "values": {"conductivity_W_per_m_K": null}, "structure": {"cell": {"a": 7.911, "c": 19.024}, "sites": [["Ag", "9d", 0.5, 0, 0.5], ["Bi", "9e", 0.5, 0, 0], ["Ge", "3a", 0, 0, 0], ["S", "6c", 0, 0, 0.2478], ["S", "18h", 0.1448, 0.8552, 0.0768]], "relaxed_in": "r²SCAN", "starting_structure": "a calculated one from the Alexandria database"}, "ground_state": {"method": "r²SCAN", "program": "dft", "energy_above_hull_meV_per_atom": 74, "magnetic_order": "none"}, "notes_on_the_results": {"notes": ["The conductivity isn't settled, since at 600 K the calculated widths of its phonons are on average 32.0% of their frequencies, counting none as over 100%, and we trust this perturbation theory only up to 8%. The fitted force constants give no imaginary phonon.", "The solution itself came to 0.63 W/(m K), as a mean over directions. That and the figures below may be far off, and count as no values. In our tests, crystals that were too anharmonic mostly came out at 0.4 to 0.9 times their measured conductivities, but CuI at 4 times. The force constants were fitted to the forces in 84 randomly displaced supercells, with Born charges found by perturbation theory with r²SCAN.", "By direction, the solution came to 0.74 W/(m K) in the plane of a and b, and 0.40 along c.", "The heat capacity is 1.78 MJ/(m³ K). In displacements as large as classical thermal motion's, the cubic forces are 30% of the harmonic ones. The strongest bonds set that figure, which says little of a loosely held atom. Over all the modes, most of which carry little heat, the phonons' widths are on average 32.0% of their frequencies. Four-phonon collisions make 29% of the scattering of those that carry the heat.", "Half of the heat is carried by phonons below 55 cm⁻¹, and nine tenths below 210, in a spectrum that reaches 291. Half is carried by free paths of over 0.35 nm, in modes that hold 5.9% of the heat capacity. Half is carried by phonons that are faster than 1.7 km/s, and half by those that live longer than 0.33 ps. These medians follow whichever modes still carry the heat, so more scattering can raise them.", "By frequency, in steps of 25 cm⁻¹ from zero, the shares of the heat are 21, 26, 6, 6, 9, 8, 6, 7, 5 and 3%, with 3% above 250. By branch, counted from the lowest at each wavevector, the first 6 carry 12, 14, 15, 2, 3 and 3%, and the other 39 together 52%.", "These are the 8 modes with the largest shares of the heat on this mesh of 441 wavevectors, each with its number of equivalent wavevectors, its frequency, speed and lifetime, and their joint share: branch 3 at q = (1/7, 0, 0), ×6, 29 cm⁻¹, 3.8 km/s, 2.0 ps, 6.6%; branch 2 at q = (1/7, 0, 0), ×6, 15 cm⁻¹, 1.9 km/s, 4.4 ps, 3.7%; branch 3 at q = (0, 0, 1/3), ×2, 20 cm⁻¹, 3.4 km/s, 4.5 ps, 3.4%; branch 2 at q = (0, 1/7, 1/3), ×6, 16 cm⁻¹, 1.7 km/s, 4.3 ps, 2.4%; branch 3 at q = (1/7, 0, 1/3), ×6, 32 cm⁻¹, 3.3 km/s, 1.1 ps, 2.3%; branch 1 at q = (0, 1/7, 1/3), ×6, 16 cm⁻¹, 1.5 km/s, 5.1 ps, 2.2%; branch 3 at q = (0, 1/7, 1/3), ×6, 34 cm⁻¹, 3.7 km/s, 0.67 ps, 1.7%; branch 1 at q = (1/7, 0, 1/3), ×6, 16 cm⁻¹, 1.7 km/s, 2.8 ps, 1.5%. The modes nearest Γ also stand for the longer waves that the mesh misses, so their shares, and those of the lowest frequencies, depend on the mesh. The four-phonon rates are sampled at random, so the lifetime and share of a mode that is scattered mostly that way can be far off.", "It would be 10% higher without four-phonon scattering, the same with one isotope of each element, and the same by relaxation times. Tunnelling between modes gives 78% of it, or 0.49 W/(m K), which is left out of the shares of the heat above. Our own correction for the longest sound waves, which phono3py's mesh samples poorly, gives 2% of the conductivity. In grains of 100 nm, whose walls scatter every phonon, it is 0.62 W/(m K), or 98% as much. That includes 0.49 W/(m K) of tunnelling, which was calculated again with the walls' scattering added to the modes' widths. Of the heat in those grains, tunnelling aside, half is carried below 61 cm⁻¹ and nine tenths below 211, and the lowest three branches carry 39%. With tunnelling, the conductivity within such a grain is 0.74 W/(m K) along a, 0.74 along b and 0.40 along c. Tunnelling isn't calculated again for the mean values without four-phonon scattering and with one isotope of each element, but is held at 0.49 W/(m K).", "By the fitted force constants, the lowest optical mode at Γ is 31 cm⁻¹, moving the atoms mostly perpendicular to c, with 52% of its kinetic energy on Bi and 47% on Ag; and the lowest mode of the waves that double the cell, at q = (1/2, 0, 1/2), is 27 cm⁻¹, with 58% of its kinetic energy on S (53% on S2) and 40% on Bi. Under 40 cm⁻¹ the fit can be off by tens of cm⁻¹, and can hide a weak instability. A mode can be low because its atoms are heavy, so these shares needn't show which atom is held most loosely.", "At 600 K its phonons are strongly damped. Heat then also shifts their frequencies, which is left out, and can change the value by a third or more.", "Its harmonic spectrum, by frozen waves, leaves it unsettled whether any mode is imaginary. The lowest came out at 11i cm⁻¹ at q = (1/2, 0, 1/2)."]}, "run_times": {"this_property": ["Drawing of randomly displaced supercells: 1 s on 4 vCPUs (AMD EPYC).", "r²SCAN single point, 88 runs: from 13 s (45 atoms, 24 k-points) to 2.2 min (75 atoms, 30 k-points) on 16 vCPUs, summing to 92 min.", "r²SCAN DFPT permittivity and Born charges with their ground state (15 atoms, 5×5×5 k-mesh, further k-points of its own for the field's response): 86 s on 16 vCPUs (Intel Xeon).", "phono3py and FourPhonon, phonon Boltzmann transport with three-phonon scattering and randomly sampled four-phonon processes, after a fit of force constants to given forces (15 atoms, 441 three-phonon q-points): 3.0 min on 16 vCPUs (Intel Xeon).", "Together these used 26 vCPU-hours."]}}